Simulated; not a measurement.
{"formula": "Mn5Rh6Ga", "space_group": "Immm", "property": "altermagnetism and spin splitting", "method": {"name": "r²SCAN", "program": "dft", "known_error": "Its classing of a given order agreed with a second analysis for all 137 antiferromagnets in our tests, so it is as sure as the calculated order and structure."}, "notes": ["These values belong to the calculated collinear order, which may well not be the real one, and another order would have others.", "The remaining notes are on the crystal's structure and ground state.", "r²SCAN can give a metal moments that are too large, or that the real one lacks, and can choose the wrong order.", "r²SCAN's large moments on Mn made several metals' volumes over 5% too large in our tests."], "caution": "The crystal's structure or ground state is in some doubt; see the notes after the results.", "structure": {"cell": {"a": 4.324, "b": 5.95, "c": 12.964}, "sites": [["Mn", "2a", 0, 0, 0], ["Mn", "4i", 0, 0, 0.3303], ["Mn", "4j", 0.5, 0, 0.1661], ["Rh", "4h", 0, 0.2426, 0.5], ["Rh", "8l", 0, 0.2534, 0.1647], ["Ga", "2d", 0.5, 0, 0.5]], "relaxed_in": "r²SCAN", "starting_structure": "a calculated one from the Alexandria database"}, "values": {"is_altermagnet": false, "largest_spin_moment_within_a_sphere_μB": 3.9}, "ground_state": {"method": "r²SCAN", "program": "dft", "energy_above_hull_meV_per_atom": 0, "magnetic_order": "antiferromagnetic"}, "notes_on_the_results": {"notes": ["In the calculated order, spins are opposed in half of the Mn2–Mn3 pairs at 2.98 Å and in none at 3.03 Å. An element's sites are numbered as they come in the structure. The real crystal's pattern can be another.", "It isn't an altermagnet, since a translation takes one spin's atoms to the other's, which makes the two spins' bands the same at every k-point. None of the orders that were searched is one.", "The remaining notes are on the crystal's structure and ground state.", "In its magnetic order, a distortion strains the crystal by up to 0.3%, which is averaged out in the structure that is given."]}}